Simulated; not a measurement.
{"formula": "Mg2Ti3O8", "space_group": "C2/m", "property": "effective masses", "method": {"name": "r²SCAN without spin–orbit coupling or phonons, as the bare bands' conductivity masses, averaged over each edge's carriers at 300 K", "program": "The DFT code and BoltzTraP2 26.3.1", "known_error": "In our tests against HSE06 with spin–orbit coupling, r²SCAN's mean masses were 8% off for the electrons of 12 semiconductors and 13% off for the holes of nine, which were mostly too light."}, "notes": ["A carrier's mass is the harmonic mean over directions.", "The distance to the next band is the least at one k-point, among the states within 0.1 eV of the edge.", "Coordinates of k are in the reciprocal axes of the conventional cell.", "The remaining notes are on the crystal's structure and ground state.", "The gap in r²SCAN is typically 20 to 30% too narrow, by our tests."], "structure": {"cell": {"a": 10.329, "b": 5.924, "c": 4.931, "beta": 110.89}, "sites": [["Mg", "4i", 0.2763, 0, 0.8487], ["Ti", "2a", 0, 0, 0], ["Ti", "4h", 0, 0.267, 0.5], ["O", "4i", 0.1077, 0, 0.4168], ["O", "4i", 0.3946, 0, 0.5806], ["O", "8j", 0.1152, 0.2255, 0.9042]], "relaxed_in": "r²SCAN", "starting_structure": "a calculated one from the Alexandria database"}, "values": {"electron_mass_mₑ": 1.8, "electron_masses_by_direction_mₑ": {"at 6° from c": 1.2, "along b": 1.5, "at 6° from the normal to the bc plane": 6.0}, "electron_density_of_states_mass_mₑ": 2.2, "effective_density_of_conduction_states_at_300_K_per_cm3": 8.1e+19, "conduction_bottom_at": "zone-boundary point k = (0, 0, 0.5)", "distance_to_the_next_conduction_band_eV": 0.2, "hole_mass_mₑ": 1.6, "hole_masses_by_direction_mₑ": {"normal to the bc plane": 0.86, "along c": 2.9, "along b": 3.1}, "hole_density_of_states_mass_mₑ": 3.7, "effective_density_of_valence_states_at_300_K_per_cm3": 1.8e+20, "valence_top_at": "near k = (0, 0.49, 0)", "distance_to_the_next_valence_band_eV": 0.23}, "ground_state": {"method": "r²SCAN", "program": "dft", "energy_above_hull_meV_per_atom": 62, "magnetic_order": "none"}, "notes_on_the_results": {"notes": ["The remaining notes are on the crystal's structure and ground state.", "Another structure of this formula, one from the Materials Project in space group P6_3mc, lies 14 meV per atom below the crystal."]}, "run_times": {"this_property": ["r²SCAN single point with band energies, 5 runs (13 atoms, 72 k-points): from 6 s (bands at 121 k-points) to 9 s (bands at 320 k-points) on 16 vCPUs (AMD EPYC), summing to 36 s.", "r²SCAN single point with band energies (13 atoms, 72 k-points, bands at 1 k-point): 6 s on 4 vCPUs (AMD EPYC).", "BoltzTraP2, band interpolation and Boltzmann transport (13 atoms, 5 bands, 645 irreducible k-points): 16 s on 4 vCPUs (Intel Xeon).", "Together these used 11 vCPU-minutes."]}}